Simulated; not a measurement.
{"formula": "YCoF7", "space_group": "P2_1/c", "property": "orbital make-up of the electronic states", "method": {"name": "r²SCAN+U (U = 2.3 eV on Co), with Löwdin's projections of the states", "program": "our DFT code", "known_error": "In our tests on eleven compounds of Cr to Ni, VASP's U, which acts on other orbitals than our DFT code's, gave the d states 1 to 9 points more of the valence edge, in one made the lowest empty state another band's, and moved the d states' centre up by up to 0.4 eV and the anion's p down by up to 0.6 in the five where those were compared, while another choice of orbitals often changes a share by 10 to 60% of itself."}, "notes": ["Our DFT code projects the states on free atoms' orbitals, made orthogonal by Löwdin's method, and our own script averages over energy, so counts and shares are approximate.", "A shell's centre is the mean energy of the middle 80% of its filled states, over all its element's atoms, and its marks are the means around their 10% and 90% points. Its count includes its share of the bonds, so a formally empty shell has one too.", "What a shell has below the lowest energy that is counted, as in the 2s bands of N, O and F, is left out, so its count can be short.", "Energies are from the valence-band top, and states are counted down to −12 eV. A shell may have gaps between its marks, so its centre is a mean and needn't be a level. Weight in a distant band can pull a mark far out, and the centre too.", "The U lowers the filled states of the shell that it acts on and raises the empty ones, so these figures depend on its size.", "The shares of the highest filled and the lowest empty state are means over any states that are degenerate with them. Those within 0.3 eV can differ, since a flatter band nearby can outweigh that state.", "The rest of the states lies in shells that aren't named, such as most elements' outer s, or in no orbital, as between the atoms. Most metals' empty p shells aren't projected on, so their neighbours' counts and shares take in part of that weight.", "The d shell of Y is wide enough to take in part of the neighbours' states, so its weight in the filled states can be too high.", "The remaining notes are on the crystal's structure and ground state.", "In our tests on five chlorides and bromides, the gap in r²SCAN with a U was up to 1.5 eV too narrow. We have tested no fluoride, whose gap may be several eV too narrow.", "r²SCAN+U can choose the wrong magnetic order, or give one to a crystal that really has none."], "caution": "The crystal's structure or ground state is in some doubt; see the notes after the results.", "values": {"filled_shells": {"Y 4d": {"electrons_per_atom": 0.9, "centre_eV": -2.68, "lower_mark_eV": -4.7, "upper_mark_eV": -1.2}, "Co 3d": {"electrons_per_atom": 6.6, "centre_eV": -3.63, "lower_mark_eV": -5.4, "upper_mark_eV": -0.4}, "F 2p": {"electrons_per_atom": 5.5, "centre_eV": -2.0, "lower_mark_eV": -4.5, "upper_mark_eV": -0.6}}, "shares_within_0.3_eV_of_the_valence_band_top_percent": {"F 2p": 70, "Co 3d": 29, "the rest": 1}, "shares_within_0.3_eV_of_the_conduction_band_bottom_percent": {"Co 3d": 78, "F 2p": 21, "Y 4d": 1, "the rest": 1}, "shares_of_the_highest_filled_state_percent": {"F 2p": 71, "Co 3d": 28, "the rest": 1}, "shares_of_the_lowest_empty_state_percent": {"Co 3d": 79, "F 2p": 20, "Y 4d": 1, "the rest": 1}}, "structure": {"cell": {"a": 8.579, "b": 5.24, "c": 11.527, "beta": 117.95}, "sites": [["Y", "4e", 0.1903, 0.2364, 0.2641], ["Co", "4e", 0.2743, 0.7407, 0.0429], ["F", "4e", 0.0347, 0.6096, 0.7249], ["F", "4e", 0.041, 0.7402, 0.955], ["F", "4e", 0.2612, 0.5615, 0.1709], ["F", "4e", 0.2718, 0.0262, 0.1263], ["F", "4e", 0.2818, 0.0492, 0.4634], ["F", "4e", 0.2941, 0.5782, 0.4199], ["F", "4e", 0.4914, 0.2263, 0.3633]], "relaxed_in": "r²SCAN+U (U = 2.3 eV on Co)", "starting_structure": "a guess, made by putting other elements into another crystal's structure, and relaxing or resizing it with learned potentials"}, "ground_state": {"method": "r²SCAN+U", "program": "our DFT code", "energy_above_hull_meV_per_atom": 0, "magnetic_order": "antiferromagnetic", "kind_of_order_is_decided_in_this_method": false}, "notes_on_the_results": {"notes": ["The remaining notes are on the crystal's structure and ground state.", "The magnetic order is undecided, since the lowest states are too close to rank with confidence.", "The gap depends on the order: in r²SCAN+U and on the same k-points, another state, with a net moment of 0.5 μB per formula unit, has a gap that is 0.10 eV narrower.", "The electrons with a U may settle in several states, and this is the lowest that a search found in this cell."]}, "run_times": {"this_property": ["Our DFT code, r²SCAN+U single point with density of states (36 atoms, 45 k-points, 462-point k-mesh for the density of states, spin-polarised): 12 min on 16 vCPUs (AMD EPYC)."]}}